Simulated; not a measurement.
{"series": "The ions of Ta(NtBu)Brₙ, in the gas", "what_changes": "the number of Br ligands, n", "about": "These values are gathered from the members' own records, and the series may have further members that aren't given here. A pair of members is compared in the methods that have both. The methods disagree on it if two put it in opposite orders, each by more than any stated margin, and it's otherwise too close to tell if one is within that margin. Signs are counted likewise. A percentage is null where the mean size is within the margin. Agreement between methods doesn't show that they're right.", "quantities": [{"quantity": "the vertical ionisation energy, in eV", "methods_and_checks": ["Single points in PySCF, in a triple-zeta basis with diffuse functions (quadruple zeta for CCSD(T)), on ωB97X-D3(BJ) structures, with a shared spin–orbit shift and, unless the value is vertical, zero-point energy. A member may never have been made. The check that follows covers only the members that are marked as within it. On 24 measured vertical ionisation energies of transition metals' compounds (d⁰ and d¹⁰ halides and oxides, metallocenes and two carbonyls), ωB97M-V is off by a mean of 0.22 eV (2.3%), which passes the limit of 5% that was set beforehand, as do its trends."], "members": [{"member": "Ta(NtBu)", "note": "In ωB97M-V, Ta(NtBu)⁺ at the neutral's structure is a mixture of spins (⟨S²⟩ is 0.65, against 0.00 for a pure singlet), and no energy is corrected for that.", "ωB97M-V": 6.89, "PBE0-D3(BJ)": 6.73, "r²SCAN-D4": 6.6, "B2GP-PLYP-D3(BJ)": 6.73, "CCSD(T)": 6.92}, {"member": "Ta(NtBu)Br", "note": "The triplet of Ta(NtBu)Br lies too close to its singlet to be sure of its spin. In ωB97M-V, Ta(NtBu)Br is a mixture of spins (⟨S²⟩ is 0.59, against 0.00 for a pure singlet), and no energy is corrected for that.", "ωB97M-V": 7.15, "PBE0-D3(BJ)": 6.98, "r²SCAN-D4": 6.97, "B2GP-PLYP-D3(BJ)": 6.93, "CCSD(T)": 7.05}, {"member": "Ta(NtBu)Br2", "ωB97M-V": 8.01, "PBE0-D3(BJ)": 7.95, "r²SCAN-D4": 7.98, "B2GP-PLYP-D3(BJ)": 7.84}, {"member": "Ta(NtBu)Br3", "ωB97M-V": 9.46, "PBE0-D3(BJ)": 9.16, "r²SCAN-D4": 8.96, "B2GP-PLYP-D3(BJ)": 9.57}], "agreement": {"margin": 0.05, "all methods": {"on_each_member's_sign": {"agree": 4, "disagree": 0}, "on_each_pair's_order": {"agree": 6, "disagree": 0}}, "PBE0-D3(BJ) against ωB97M-V": {"on_each_member's_sign": {"agree": 4, "disagree": 0}, "on_each_pair's_order": {"agree": 6, "disagree": 0}, "mean_difference": -0.172, "mean_absolute_difference_as_percent_of_the_mean_size": 2.2, "mean_absolute_difference_in_changes_between_members_as_percent_of_their_mean_size": 8.5}, "r²SCAN-D4 against ωB97M-V": {"on_each_member's_sign": {"agree": 4, "disagree": 0}, "on_each_pair's_order": {"agree": 6, "disagree": 0}, "mean_difference": -0.25, "mean_absolute_difference_as_percent_of_the_mean_size": 3.2, "mean_absolute_difference_in_changes_between_members_as_percent_of_their_mean_size": 17.7}, "B2GP-PLYP-D3(BJ) against ωB97M-V": {"on_each_member's_sign": {"agree": 4, "disagree": 0}, "on_each_pair's_order": {"agree": 6, "disagree": 0}, "mean_difference": -0.11, "mean_absolute_difference_as_percent_of_the_mean_size": 2.1, "mean_absolute_difference_in_changes_between_members_as_percent_of_their_mean_size": 11.7}, "CCSD(T) against ωB97M-V": {"on_each_member's_sign": {"agree": 2, "disagree": 0}, "on_each_pair's_order": {"agree": 1, "disagree": 0}, "mean_difference": -0.035, "mean_absolute_difference_as_percent_of_the_mean_size": 0.9, "mean_absolute_difference_in_changes_between_members_as_percent_of_their_mean_size": 50.0}}}, {"quantity": "the adiabatic ionisation energy, in eV", "methods_and_checks": ["Single points in PySCF, in a triple-zeta basis with diffuse functions (quadruple zeta for CCSD(T)), on ωB97X-D3(BJ) structures, with a shared spin–orbit shift and, unless the value is vertical, zero-point energy. A member may never have been made. Each ion has the lowest form that any start reached. Other isomers weren't searched for, and may lie lower. The check that follows covers only the members that are marked as within it. On 23 measured adiabatic ionisation energies of transition metals' compounds (small oxides, carbonyls, Cp compounds and three monofluorides), ωB97M-V is off by a mean of 0.22 eV (2.9%), which passes the limit of 5% that was set beforehand, as do its trends."], "members": [{"member": "Ta(NtBu)", "note": "The methods disagree on the spin of Ta(NtBu)⁺: the triplet is lower in PBE0-D3(BJ) and r²SCAN-D4, by up to 0.06 eV. The relaxed Ta(NtBu)⁺ is taken as the singlet in every method. In ωB97M-V, Ta(NtBu)⁺ is a mixture of spins (⟨S²⟩ is 0.63, against 0.00 for a pure singlet), and no energy is corrected for that.", "ωB97M-V": 6.89, "PBE0-D3(BJ)": 6.74, "r²SCAN-D4": 6.64, "B2GP-PLYP-D3(BJ)": 6.77, "CCSD(T)": 6.97}, {"member": "Ta(NtBu)Br", "note": "The triplet of Ta(NtBu)Br lies too close to its singlet to be sure of its spin. In ωB97M-V, Ta(NtBu)Br is a mixture of spins (⟨S²⟩ is 0.59, against 0.00 for a pure singlet), and no energy is corrected for that.", "ωB97M-V": 6.93, "PBE0-D3(BJ)": 6.75, "r²SCAN-D4": 6.74, "B2GP-PLYP-D3(BJ)": 6.69, "CCSD(T)": 6.86}, {"member": "Ta(NtBu)Br2", "ωB97M-V": 7.63, "PBE0-D3(BJ)": 7.49, "r²SCAN-D4": 7.5, "B2GP-PLYP-D3(BJ)": 7.38}, {"member": "Ta(NtBu)Br3", "ωB97M-V": 9.01, "PBE0-D3(BJ)": 8.78, "r²SCAN-D4": 8.62, "B2GP-PLYP-D3(BJ)": 9.11}], "agreement": {"margin": 0.05, "all methods": {"on_each_member's_sign": {"agree": 4, "disagree": 0}, "on_each_pair's_order": {"agree": 5, "disagree": 1}}, "PBE0-D3(BJ) against ωB97M-V": {"on_each_member's_sign": {"agree": 4, "disagree": 0}, "on_each_pair's_order": {"agree": 5, "disagree": 0, "too_close_to_tell": 1}, "mean_difference": -0.175, "mean_absolute_difference_as_percent_of_the_mean_size": 2.3, "mean_absolute_difference_in_changes_between_members_as_percent_of_their_mean_size": 4.2}, "r²SCAN-D4 against ωB97M-V": {"on_each_member's_sign": {"agree": 4, "disagree": 0}, "on_each_pair's_order": {"agree": 5, "disagree": 0, "too_close_to_tell": 1}, "mean_difference": -0.24, "mean_absolute_difference_as_percent_of_the_mean_size": 3.2, "mean_absolute_difference_in_changes_between_members_as_percent_of_their_mean_size": 11.9}, "B2GP-PLYP-D3(BJ) against ωB97M-V": {"on_each_member's_sign": {"agree": 4, "disagree": 0}, "on_each_pair's_order": {"agree": 5, "disagree": 0, "too_close_to_tell": 1}, "mean_difference": -0.127, "mean_absolute_difference_as_percent_of_the_mean_size": 2.3, "mean_absolute_difference_in_changes_between_members_as_percent_of_their_mean_size": 16.6}, "CCSD(T) against ωB97M-V": {"on_each_member's_sign": {"agree": 2, "disagree": 0}, "on_each_pair's_order": {"agree": 0, "disagree": 0, "too_close_to_tell": 1}, "mean_difference": 0.005, "mean_absolute_difference_as_percent_of_the_mean_size": 1.1, "mean_absolute_difference_in_changes_between_members_as_percent_of_their_mean_size": null}}}, {"quantity": "the adiabatic electron affinity, in eV", "methods_and_checks": ["Single points in PySCF, in a triple-zeta basis with diffuse functions (quadruple zeta for CCSD(T)), on ωB97X-D3(BJ) structures, with a shared spin–orbit shift and, unless the value is vertical, zero-point energy. A member may never have been made. Each ion has the lowest form that any start reached. Other isomers weren't searched for, and may lie lower. The check that follows covers only the members that are marked as within it. On 36 measured adiabatic electron affinities of transition metals' compounds (mostly oxides and carbonyls, with only two halides), ωB97M-V is off by a mean of 0.20 eV (9.8%), which passes the limit of 12% that was set beforehand, as do its trends."], "members": [{"member": "Ta(NtBu)", "note": "In the reference determinant of CCSD(T), Ta(NtBu)⁻ is a mixture of spins (⟨S²⟩ is 2.20, against 2.00 for a pure triplet), which makes CCSD(T) and B2GP-PLYP-D3(BJ) less sure.", "ωB97M-V": 0.41, "PBE0-D3(BJ)": 0.55, "r²SCAN-D4": 0.63, "B2GP-PLYP-D3(BJ)": 0.22, "CCSD(T)": 0.5}, {"member": "Ta(NtBu)Br", "note": "The triplet of Ta(NtBu)Br lies too close to its singlet to be sure of its spin. In ωB97M-V, Ta(NtBu)Br is a mixture of spins (⟨S²⟩ is 0.59, against 0.00 for a pure singlet), and no energy is corrected for that.", "ωB97M-V": 1.83, "PBE0-D3(BJ)": 1.62, "r²SCAN-D4": 1.62, "B2GP-PLYP-D3(BJ)": 1.74, "CCSD(T)": 1.85}, {"member": "Ta(NtBu)Br2", "note": "The triplet of Ta(NtBu)Br2⁻ lies too close to its singlet to be sure of its spin. In ωB97M-V, Ta(NtBu)Br2⁻ is a mixture of spins (⟨S²⟩ is 0.21, against 0.00 for a pure singlet), and no energy is corrected for that.", "ωB97M-V": 1.56, "PBE0-D3(BJ)": 1.41, "r²SCAN-D4": 1.43, "B2GP-PLYP-D3(BJ)": 1.41}, {"member": "Ta(NtBu)Br3", "ωB97M-V": 1.49, "PBE0-D3(BJ)": 1.32, "r²SCAN-D4": 1.26, "B2GP-PLYP-D3(BJ)": 1.18}], "agreement": {"margin": 0.05, "all methods": {"on_each_member's_sign": {"agree": 4, "disagree": 0}, "on_each_pair's_order": {"agree": 6, "disagree": 0}}, "PBE0-D3(BJ) against ωB97M-V": {"on_each_member's_sign": {"agree": 4, "disagree": 0}, "on_each_pair's_order": {"agree": 6, "disagree": 0}, "mean_difference": -0.0975, "mean_absolute_difference_as_percent_of_the_mean_size": 12.7, "mean_absolute_difference_in_changes_between_members_as_percent_of_their_mean_size": 24.7}, "r²SCAN-D4 against ωB97M-V": {"on_each_member's_sign": {"agree": 4, "disagree": 0}, "on_each_pair's_order": {"agree": 6, "disagree": 0}, "mean_difference": -0.0875, "mean_absolute_difference_as_percent_of_the_mean_size": 14.9, "mean_absolute_difference_in_changes_between_members_as_percent_of_their_mean_size": 33.0}, "B2GP-PLYP-D3(BJ) against ωB97M-V": {"on_each_member's_sign": {"agree": 4, "disagree": 0}, "on_each_pair's_order": {"agree": 6, "disagree": 0}, "mean_difference": -0.185, "mean_absolute_difference_as_percent_of_the_mean_size": 14.0, "mean_absolute_difference_in_changes_between_members_as_percent_of_their_mean_size": 16.2}, "CCSD(T) against ωB97M-V": {"on_each_member's_sign": {"agree": 2, "disagree": 0}, "on_each_pair's_order": {"agree": 1, "disagree": 0}, "mean_difference": 0.055, "mean_absolute_difference_as_percent_of_the_mean_size": 4.9, "mean_absolute_difference_in_changes_between_members_as_percent_of_their_mean_size": 4.9}}}, {"quantity": "the peak of the total cross section for ionisation by electrons, in Å²", "methods_and_checks": ["The binary-encounter-Bethe (BEB) model, on PySCF's Hartree–Fock orbitals with its threshold moved to DFT's ionisation energy, or on G₀W₀'s levels from ωB97X-D3(BJ). Both have core potentials beyond Ne. On 1 measured peak cross section of a transition metal's compound, BEB on Hartree–Fock's levels is off by 0.30 Å² (2.0%), but that is too few to judge."], "members": [{"member": "Ta(NtBu)", "BEB on Hartree–Fock's levels": 18.8, "BEB on G₀W₀'s levels": 21.1}, {"member": "Ta(NtBu)Br", "note": "The triplet of Ta(NtBu)Br lies too close to its singlet to be sure of its spin. In ωB97M-V, Ta(NtBu)Br is a mixture of spins (⟨S²⟩ is 0.59, against 0.00 for a pure singlet), and no energy is corrected for that.", "BEB on Hartree–Fock's levels": 21.7, "BEB on G₀W₀'s levels": 24.1}, {"member": "Ta(NtBu)Br2", "BEB on Hartree–Fock's levels": 24.1, "BEB on G₀W₀'s levels": 27.3}, {"member": "Ta(NtBu)Br3", "BEB on Hartree–Fock's levels": 27.3, "BEB on G₀W₀'s levels": 30.8}], "agreement": {"BEB on G₀W₀'s levels against BEB on Hartree–Fock's levels": {"on_each_member's_sign": {"agree": 4, "disagree": 0}, "on_each_pair's_order": {"agree": 6, "disagree": 0}, "mean_difference": 2.85, "mean_absolute_difference_as_percent_of_the_mean_size": 12.4, "mean_absolute_difference_in_changes_between_members_as_percent_of_their_mean_size": 15.8}}}, {"quantity": "the mean static electronic polarisability, in Å³", "methods_and_checks": ["ωB97M-V without its VV10 term, in PySCF, with all electrons in x2c-TZVPPall and diffuse functions. The polarisability is the electronic part alone, from the dipole in small static fields. The check that follows covers only the members that are marked as within it. On 16 measured polarisabilities (of hydrides, halides, three metallocenes and OsO4), ωB97M-V is off by a mean of 0.31 Å³ (3.6%), which passes the limit of 6% that was set beforehand, as do its trends."], "members": [{"member": "Ta(NtBu)", "ωB97M-V": 20.7}, {"member": "Ta(NtBu)Br", "note": "The triplet of Ta(NtBu)Br lies too close to its singlet to be sure of its spin. In ωB97M-V, Ta(NtBu)Br is a mixture of spins (⟨S²⟩ is 0.59, against 0.00 for a pure singlet), and no energy is corrected for that.", "ωB97M-V": 21.0}, {"member": "Ta(NtBu)Br2", "ωB97M-V": 21.7}, {"member": "Ta(NtBu)Br3", "ωB97M-V": 24.4}]}]}